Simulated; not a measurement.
{"formula": "Y5Ge2Sb", "space_group": "I4/mcm", "property": "plasma frequency and Fermi velocity", "method": {"name": "r²SCAN", "program": "The DFT code and BoltzTraP2 26.3.1", "known_error": "In our tests on 28 metals, its plasma frequencies missed the measured ones by 13% in the median and were mostly too high, most of all in the magnets Fe and FeSn, at 1.7 and 2.6 times the measured."}, "notes": ["BoltzTraP2 interpolated the bands from 330 irreducible k-points. The sums over the Fermi surface are at 300 K, without spin–orbit coupling. The plasma frequency is Drude's, unscreened. All electrons are taken to have one mean free path λ, which isn't calculated. Correlations that make electrons heavier are left out.", "These are the figures of the magnetic order that is given, and can change much with that order.", "The remaining notes are on the crystal's structure and ground state.", "r²SCAN can give a metal moments that are too large, or that the real one lacks, and can choose the wrong order."], "structure": {"cell": {"a": 7.865, "c": 13.567}, "sites": [["Y", "4c", 0, 0, 0], ["Y", "16l", 0.1562, 0.6562, 0.1413], ["Ge", "8h", 0.3506, 0.8506, 0], ["Sb", "4a", 0, 0, 0.25]], "relaxed_in": "r²SCAN", "starting_structure": "a calculated one from the Alexandria database"}, "values": {"plasma_frequency_eV": 1.8, "rms_fermi_velocity_1e5_m_per_s": 2.27, "resistivity_times_mean_free_path_1e-16_ohm_m2": 37.4, "lowest_plasma_frequency_eV": 1.64, "highest_plasma_frequency_eV": 2.09, "resistivity_times_mean_free_path_along_best_axis_1e-16_ohm_m2": 29.2, "resistivity_times_mean_free_path_along_worst_axis_1e-16_ohm_m2": 43.5, "spin_polarisation_of_current_percent": 41}, "ground_state": {"method": "r²SCAN", "program": "dft", "energy_above_hull_meV_per_atom": 45, "magnetic_order": "ferromagnetic"}, "notes_on_the_results": {"notes": ["The plasma frequency is 1.64 eV in the ab plane and 2.09 along c, with a root mean square of 1.80.", "The resistivity times λ is 43.5 × 10⁻¹⁶ Ω m² in the ab plane and 29.2 along c, with a harmonic mean of 37.4.", "The mean plasma frequency is 1.52 eV for the majority spin and 0.98 eV for the minority spin, which add in squares. In these sums the two spins have 0.52 and 0.11 states per eV and atom, with root-mean-square velocities of 2.10 and 2.93 × 10⁵ m/s. With one relaxation time, the current's spin polarisation is 41%, in favour of the majority spin."]}, "run_times": {"this_property": ["r²SCAN single point with band energies, 7 runs (16 atoms, 245 k-points, spin-polarised): from 24 s (bands at 27 k-points) to 2.8 min (bands at 320 k-points) on 16 vCPUs (AMD EPYC), summing to 9.9 min.", "BoltzTraP2, band interpolation and Boltzmann transport, 4 runs (16 atoms): from 3 s (18 bands, 148 irreducible k-points) to 6 s (19 bands, 66 irreducible k-points) on 4 vCPUs, summing to 20 s.", "Together these used 2.7 vCPU-hours."]}}